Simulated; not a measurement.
{"formula": "Sc6Ni5Al", "space_group": "Cmmm", "property": "electric field gradients and quadrupole couplings", "method": {"name": "r²SCAN", "program": "our DFT code", "known_error": "In our tests on 74 crystals, 83 quadrupole couplings of various elements lay typically 10% from the measured ones, and within 25% four times in five, though small ones can be far off."}, "notes": ["The gradients are for atoms at rest. Vzz is the tensor's principal value of largest size. A coupling is the size of eQVzz/h, for the isotope's tabulated quadrupole moment Q (Stone, IAEA, INDC(NDS)-0833, 2021). A site's number counts its element's sites in the structure's order."], "caution": "Some of these results are doubtful; see the notes after them.", "structure": {"cell": {"a": 4.497, "b": 13.568, "c": 6.391}, "sites": [["Sc", "4k", 0, 0, 0.2355], ["Sc", "8n", 0, 0.3279, 0.2469], ["Ni", "2b", 0.5, 0, 0], ["Ni", "4i", 0, 0.1685, 0], ["Ni", "4j", 0, 0.1503, 0.5], ["Al", "2c", 0.5, 0, 0.5]], "relaxed_in": "r²SCAN", "starting_structure": "a calculated one from the Alexandria database"}, "values": {"sites": {"Sc1": {"Vzz_1e21_V_per_m2": -0.55, "asymmetry": 0.32, "isotope": "45Sc", "quadrupole_coupling_size_MHz": 2.92, "highest_NQR_line_MHz": 0.619}, "Sc2": {"Vzz_1e21_V_per_m2": 0.78, "asymmetry": 0.83, "isotope": "45Sc", "quadrupole_coupling_size_MHz": 4.13, "highest_NQR_line_MHz": 0.82}, "Ni1": {"Vzz_1e21_V_per_m2": 1.8, "asymmetry": 0.16, "isotope": "61Ni", "quadrupole_coupling_size_MHz": 7.04, "highest_NQR_line_MHz": 3.54}, "Ni2": {"Vzz_1e21_V_per_m2": -0.79, "asymmetry": 0.01, "isotope": "61Ni", "quadrupole_coupling_size_MHz": 3.08, "highest_NQR_line_MHz": 1.54}, "Ni3": {"Vzz_1e21_V_per_m2": -1.54, "asymmetry": 0.77, "isotope": "61Ni", "quadrupole_coupling_size_MHz": 6.05, "highest_NQR_line_MHz": 3.31}, "Al": {"Vzz_1e21_V_per_m2": -0.68, "asymmetry": 0.61, "Vzz_axis": "along b", "isotope": "27Al", "quadrupole_coupling_size_MHz": 2.43, "highest_NQR_line_MHz": 0.684}}}, "ground_state": {"method": "r²SCAN", "program": "our DFT code", "energy_above_hull_meV_per_atom": 39, "magnetic_order": "none"}, "notes_on_the_results": {"notes": ["By Löwdin's projections, Al's p orbital along the axis of Vzz holds 1.00 electrons, and the two across it 0.95 each on average. These counts move charge from anions to cations, so they compare only between sites with like neighbours, and to about 0.03 electron. In our tests an imbalance of under 0.2 electron followed the gradient poorly.", "The gradient at Ni1, Ni2 and Ni3 is less sure than the known error says. In our repeats of gradients over 0.3 × 10²¹ V/m² that passed our other checks, our DFT code's and VASP's sizes differed by over a quarter at 17 of 48 sites of Ni and 12 of 44 of Ir, against 4% of all others.", "At Sc1, Sc2, Ni1, Ni2 and Ni3, a coarser mesh of k-points may change the gradient by up to a quarter, or by 0.04 × 10²¹ V/m² where it is small.", "Where the asymmetry is near 1, Vzz's sign and axis say little."]}, "run_times": {"this_property": ["Our DFT code, r²SCAN single point with electric field gradients, 2 runs (12 atoms): 14 s (480 k-points) and 31 s (960 k-points) on 16 vCPUs (AMD EPYC).", "Our DFT code, r²SCAN single point (12 atoms, 480 k-points): 15 s on 16 vCPUs (AMD EPYC).", "Together these used 16 vCPU-minutes."]}}